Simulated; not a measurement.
{"formula": "As2P", "space_group": "C2/m", "property": "one free layer's structure and bands, and the energy to peel it off the crystal", "method": {"name": "r²SCAN+rVV10, with HSE06 for the gap that is marked so", "program": "dft", "known_error": "In our tests its exfoliation energies lay within the wide scatter of measurements for three crystals and 35% under the one measurement for a fourth, the gaps of 11 monolayers were on average a fifth narrower than tunnelling spectra give on a substrate (which itself narrows them), and the ionisation energies of three dichalcogenides were within 0.15 eV of the usual values on a substrate, so that with the narrow gaps their affinities came out 0.4 to 0.6 eV too large, while wide-gap BN's ionisation energy was 1.5 eV too small. Those tests were all without HSE06."}, "notes": ["The layer's values leave out spin–orbit coupling.", "The layer was relaxed with about 14 Å of vacuum between its images, keeping its symmetry, and wasn't tested for distortions or unstable vibrations. Its cell is converged to about 0.3% by its stress, with any steps made between relaxations in fixed cells.", "The space group and the ground state are the bulk crystal's, as are the sizes of the errors in the later notes, though their warnings about the method hold for the layer too.", "The remaining notes are on the crystal's structure and ground state.", "The gap in r²SCAN+rVV10 is typically 20 to 30% too narrow, by our tests."], "caution": "Some of these results are doubtful; see the notes after them.", "structure": {"free_layer": {"layer_group_in_its_standard_setting": "c2/m11", "cell": {"a": 3.489, "b": 7.6, "gamma": 103.27}, "columns": ["element", "x", "y", "height_Å"], "atoms": [["As", 0.4906, 0.9811, -1.233], ["As", 0.2002, 0.4003, -0.46], ["As", 0.7998, 0.5997, 0.46], ["As", 0.5094, 0.0189, 1.233], ["P", 0.8859, 0.7717, -1.523], ["P", 0.1141, 0.2283, 1.523]], "relaxed_in": "r²SCAN+rVV10"}, "bulk_crystal": {"cell": {"a": 13.554, "b": 3.495, "c": 7.327, "beta": 117.38}, "sites": [["As", "4i", 0.0669, 0, 0.4279], ["As", "4i", 0.3224, 0, 0.0627], ["P", "4i", 0.3149, 0, 0.3777]], "relaxed_in": "r²SCAN+rVV10", "starting_structure": "a calculated one from the Alexandria database"}}, "values": {"exfoliation_energy_meV_per_Å2": 15.7, "exfoliation_energy_meV_per_atom": 67, "exfoliation_energy_from_a_better_stacking_meV_per_Å2": 19.5, "layer_band_gap_eV": 1.48, "layer_gap_is_direct": true, "layer_valence_top_at": "Γ", "layer_conduction_bottom_at": "Γ", "layer_band_gap_hse06_eV": 1.86, "layer_ionisation_energy_eV": 5.46, "layer_electron_affinity_eV": 3.98, "layer_magnetic_order": "none", "layer_thickness_between_outermost_nuclei_Å": 3.05, "layer_strain_when_freed_percent": {"least": -0.2, "greatest": 0.7}, "layer_spacing_in_the_crystal_Å": 6.0, "shortest_contact_between_layers_Å": 3.5}, "ground_state": {"method": "r²SCAN+rVV10", "program": "dft", "energy_above_hull_meV_per_atom": 68, "magnetic_order": "none"}, "notes_on_the_results": {"notes": ["By an estimate from runs of rigid layers, the crystal would gain 3.8 meV/Å² by sliding its layers to another stacking.", "Where the edges lie is less sure than the gap, since other valleys may come close.", "In HSE06, by the DFT code, at the same positions and without spin–orbit coupling, the layer's gap is 1.86 eV, direct or nearly so. The crystal's gap in HSE06 is 1.48 eV.", "The shortest contact between the crystal's layers is P–P, which may be partly a chemical bond, unlike those in the van der Waals crystals of our tests.", "The remaining notes are on the crystal's structure and ground state.", "Another structure of this formula, one from Alexandria in space group Cm, lies 26 meV per atom below the crystal."]}, "run_times": {"this_property": ["r²SCAN+rVV10 single point, 9 runs (6 atoms): from 9 s to 21 s (both of those: 105 k-points) on 4 vCPUs (AMD EPYC), summing to 1.9 min.", "r²SCAN+rVV10 relaxation in a fixed cell, 4 runs (6 atoms, 21 k-points, cell with vacuum): from 14 s (5 steps) to 19 s (6 steps) on 4 vCPUs (AMD EPYC), summing to 64 s.", "r²SCAN+rVV10 single point with band energies (6 atoms, 21 k-points, bands at 62 k-points, cell with vacuum): 16 s on 16 vCPUs (Intel Xeon).", "r²SCAN+rVV10 single point with band energies (6 atoms, 21 k-points, bands at 20 k-points, cell with vacuum): 19 s on 4 vCPUs (AMD EPYC).", "HSE06 single point with band energies (6 atoms, 40 k-points, bands at 3 k-points, cell with vacuum): 22 s on 32 vCPUs (AMD EPYC).", "HSE06 single point with band energies (6 atoms, 108 k-points, bands at 2 k-points): 20 s on 16 vCPUs (AMD EPYC).", "Together these used 35 vCPU-minutes."]}}